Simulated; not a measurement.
{"formula": "PuHBr2", "space_group": "P6_3/mmc", "property": "band gap", "method": {"name": "HSE06, without phonons or spin–orbit coupling", "program": "dft", "known_error": "We have no test on such magnets, and in our tests on four magnetic dioxides of actinides HSE06 missed the measured gap by 0.3 eV on average."}, "notes": ["Whether the gap is direct is judged in the zone of the magnetic cell, which is 4 times as large as the crystal's primitive cell and folds its bands.", "Spin–orbit coupling, which is left out, splits a partly filled f shell, and may change this gap markedly.", "The remaining notes are on the crystal's structure and ground state.", "A partly filled 5f shell has several states in r²SCAN, and a calculation can end in one that is up to 0.1 eV per atom above the lowest, with another gap and another ranking of the magnetic orders.", "r²SCAN puts the filled 5f levels of plutonium too high and the empty ones too low, so the real gap may be much wider than r²SCAN's, as it was by 1.5 to 2 eV in our tests of three dioxides.", "r²SCAN+rVV10 can choose the wrong magnetic order, or give one to a crystal that really has none."], "caution": "The crystal's structure or ground state is in some doubt; see the notes after the results.", "values": {"band_gap_eV": 3.15, "gap_type": "direct", "least_direct_gap_eV": 3.15, "band_gap_with_spin_orbit_eV": null}, "structure": {"cell": {"a": 3.937, "c": 13.955}, "sites": [["Pu", "2b", 0, 0, 0.25], ["H", "2c", "1/3", "2/3", 0.25], ["Br", "4f", "1/3", "2/3", 0.6112]], "relaxed_in": "r²SCAN+rVV10", "starting_structure": "a calculated one, made by putting other elements into a structure from the Materials Project or the Crystallography Open Database and relaxing it with the learned potential PET-OMat"}, "ground_state": {"method": "r²SCAN+rVV10", "program": "dft", "energy_above_hull_meV_per_atom": 0, "band_gap_eV": 0.67, "band_gap_with_spin_orbit_eV": 0.51, "magnetic_order": "antiferromagnetic", "kind_of_order_is_decided_in_this_method": false}, "notes_on_the_results": {"notes": ["HSE06 with spin–orbit coupling isn't set up here for magnets. The change that the coupling makes in r²SCAN+rVV10 would leave a gap of 2.99 eV, but what it does to this partly filled shell there needn't hold in HSE06.", "The remaining notes are on the crystal's structure and ground state.", "The ground state's moments on plutonium are the spins alone, without the orbital moments that spin–orbit coupling brings. The real moments on plutonium, and their order, may be quite different, or they may vanish.", "The magnetic order is undecided, since the lowest states are too close to rank with confidence.", "In its magnetic order, a distortion shifts atoms by up to 0.03 Å, which is averaged out in the structure that is given."]}, "run_times": {"this_property": ["HSE06 single point with band energies, 2 runs (32 atoms, 15 k-points, bands at 6 k-points, spin-polarised): 43 min to 1.7 h each on 32 vCPUs (Intel Xeon).", "PBEsol+U single point, with its SCF unconverged (32 atoms, 9 k-points, spin-polarised): 11 min on 4 vCPUs (Intel Xeon).", "PBEsol+U single point, 2 runs (32 atoms, 9 k-points, spin-polarised): 64 s to 12 min each on 4 vCPUs (Intel Xeon).", "PBEsol+U search for the lowest filling of the orbitals (32 atoms, 9 k-points, spin-polarised, light settings): 11 min on 4 vCPUs (AMD EPYC).", "Together these used 80 vCPU-hours."]}}